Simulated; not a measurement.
{"formula": "NaInO2", "space_group": "R-3m", "property": "relaxed structure and ground state", "method": {"name": "PBEsol", "program": "VASP 6.6.1", "in_general": "The crystal is relaxed with density functional theory in VASP, a plane-wave PAW code, using PBEsol, a GGA functional, with spin. DFT starts from a learned potential's guess (PET-MAD or PET-OMat) where that lies near the starting structure, and from the starting structure too where the guess goes far. A few collinear magnetic orders are tried wherever a moment survives, and the relaxation keeps the starting symmetry unless such an order lowers it. All this is at 0 K, for perfectly ordered crystals, without zero-point energy, spin–orbit coupling, a Hubbard U or long-range dispersion forces. VASP gives the energies, forces and stresses, and our own optimiser moves the atoms and the cell, with the stress corrected for the finite cutoff."}, "values": {"volume_Å3_per_atom": 12.43, "density_g_per_cm3": 5.67, "formation_energy_eV_per_atom": -1.703, "band_gap_eV": 2.01, "least_direct_gap_eV": 2.09, "magnetic_order": "none"}, "structure": {"cell": {"a": 3.242, "c": 16.394}, "sites": [["Na", "3a", 0, 0, 0], ["In", "3b", 0, 0, 0.5], ["O", "6c", 0, 0, 0.238]], "relaxed_in": "PBEsol", "starting_structure": "a calculated one from the Materials Project", "before_relaxation": {"space_group": "R-3m", "cell": {"a": 3.246, "c": 16.278}, "sites": [["Na", "3a", 0, 0, 0], ["In", "3b", 0, 0, 0.5], ["O", "6c", 0, 0, 0.2384]]}}, "notes_on_the_results": {"notes": ["Relaxed NaInO₂: space group R-3m, 4 atoms in the primitive cell, 12.43 Å³ per atom, 5.67 g/cm³", "Neighbours: Na has 6 O at 2.44 Å [NaO₆ octahedron, angles 83 to 97°]. In has 6 O at 2.21 Å [InO₆ octahedron, angles 85 to 95°]. O has 3 In at 2.21 Å and 3 Na at 2.44 Å. The shortest Na–Na distance is 3.24 Å, In–In 3.24 Å and Na–In 3.31 Å.", "Formation energy: −1.703 eV per atom, from bcc Na (space group Im-3m), tetragonal In (space group I4/mmm) and O₂ molecules.", "Magnetism: no moments survive from a start with parallel spins.", "Band gap (PBEsol): 2.01 eV, indirect, from the zone-boundary point k = (0, 0, 1.5) to Γ. The least direct gap is 2.09 eV, at Γ. Here k is in the reciprocal axes of the conventional cell."]}, "run_times": {"this_calculation": ["VASP, PBEsol single point, 2 runs (4 atoms): 12 s (500 k-points) and 13 s (108 k-points, spin-polarised, light settings) on 16 vCPUs (AMD EPYC).", "The learned potential PET-OMat, finite-difference Hessian to precondition DFT's relaxation (4 atoms): 9 s on 4 vCPUs (AMD EPYC).", "VASP, PBEsol relaxation (4 atoms, 108 k-points, 3 steps): 18 s on 16 vCPUs (Intel Xeon).", "VASP, PBEsol single point with band energies (4 atoms, 196 k-points, bands at 170 k-points): 22 s on 16 vCPUs (AMD EPYC).", "Together these used 18 vCPU-minutes."]}}